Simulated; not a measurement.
{"formula": "NaC3H2O3N3·H2O", "space_group": "P-1", "property": "refractive index and optical absorption", "method": {"name": "r²SCAN+rVV10 by independent particles, moved to HSE06's gap, without excitons, local fields, phonons or spin–orbit coupling", "program": "dft", "known_error": "In our tests on 54 crystals with direct gaps over 1.2 eV, it missed the refractive index measured below the gap by 3% on average, while Abbe numbers were about a quarter too high, and absorption near the edge was often only half the measured."}, "notes": ["Local fields would lower the index and the absorption most for light polarised perpendicular to its layers. In our tests on four layered semiconductors, that index less the one within the layers was 0.2 to 0.6 too high, so a large birefringence may be half the real one, and a small one many times too small or of the wrong sign.", "The onsets share the error of HSE06's gap. In our tests on 19 crystals other than halides to which it gave over 6 eV, HSE06 missed the measured gap, mostly an edge of absorption, by 0.65 eV on average, and was usually too narrow.", "Coordinates of k are in the reciprocal axes of the conventional cell.", "The remaining notes are on the crystal's structure and ground state.", "The gap in r²SCAN+rVV10 is typically 20 to 30% too narrow, by our tests."], "values": {"refractive_index_at_long_wavelengths": 1.66, "electronic_permittivity": 2.74, "refractive_index_at_589_nm": 1.68, "refractive_index_at_589_nm_by_polarisation": {"at 28° from a": 1.43, "at 15° from b": 1.75, "at 19° from c": 1.83}, "birefringence_at_long_wavelengths": 0.366, "birefringence_at_589_nm": 0.394, "abbe_number": 39, "onset_of_direct_absorption_at_1_per_μm_eV": 6.17, "onset_above_band_gap_eV": 0.0, "onset_of_direct_absorption_at_10_per_μm_eV": 6.19, "direct_absorption_at_589_nm_per_μm": 0, "efficiency_of_an_ideal_solar_cell_0.5_μm_thick_by_direct_absorption_percent": 0.0}, "structure": {"cell": {"a": 3.474, "b": 9.087, "c": 9.129, "alpha": 91.43, "beta": 100.5, "gamma": 91.44}, "sites": [["Na", "2i", 0.1707, 0.3786, 0.3697], ["C", "2i", 0.1944, 0.9934, 0.3028], ["C", "2i", 0.249, 0.7309, 0.3431], ["C", "2i", 0.3857, 0.8227, 0.1233], ["O", "2i", 0.1244, 0.1184, 0.346], ["O", "2i", 0.2297, 0.6328, 0.4349], ["O", "2i", 0.4002, 0.5825, 0.7946], ["O", "2i", 0.5082, 0.1903, 0.9991], ["N", "2i", 0.1612, 0.8726, 0.3851], ["N", "2i", 0.3093, 0.9644, 0.1711], ["N", "2i", 0.3527, 0.7078, 0.2105], ["H", "2i", 0.0748, 0.8839, 0.4868], ["H", "2i", 0.3633, 0.0516, 0.1059], ["H", "2i", 0.4512, 0.6442, 0.8854], ["H", "2i", 0.5167, 0.5179, 0.1811]], "relaxed_in": "r²SCAN+rVV10", "starting_structure": "a calculated one from the Alexandria database"}, "ground_state": {"method": "r²SCAN+rVV10", "program": "dft", "energy_above_hull_meV_per_atom": 5, "magnetic_order": "none"}, "notes_on_the_results": {"notes": ["Every transition is moved up by 1.00 eV, which makes the least direct gap 6.17 eV, as in HSE06. That is also its band gap.", "The transition across r²SCAN+rVV10's least direct gap, at the zone-boundary point k = (0, 0.5, 0), is allowed: its Kane energy 2|p|²/m is 1.23 eV, as a mean over polarisations.", "Some polarisation reaches 1 per μm at 6.17 eV, and at 6.38 eV all of them do, a spread of 0.21 eV. The first polarisation lies at 40° from c and the last at 24° from a, 86° apart.", "Up to 13 eV, the mean ε₂, smoothed by 0.1 eV, has peaks of 4.3 at 6.7 eV and 4.9 at 7.4 eV."]}, "run_times": {"this_property": ["HSE06 single point with band energies (30 atoms, 20 k-points, bands at 6 k-points): 15 s on 16 vCPUs (Intel Xeon).", "r²SCAN+rVV10 single point with independent-particle optics (30 atoms, 64 k-points, 135 bands, k·p interpolation between the k-points): 32 s on 16 vCPUs (Intel Xeon).", "r²SCAN+rVV10 single point with independent-particle optics (30 atoms, 64 k-points, 1 k-point for the optics, 49 empty bands): 26 s on 16 vCPUs (Intel Xeon).", "Together these used 19 vCPU-minutes."]}}